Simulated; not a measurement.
{"formula": "RhSb2O6", "space_group": "P4_2/mnm", "property": "band gap", "method": {"name": "HSE06, without phonons or spin–orbit coupling, but for the values that name the coupling", "program": "dft", "known_error": "In our tests HSE06 closed several narrow gaps, of up to 0.3 eV, and an optical one of 0.75 eV. A zero can also be false where the real crystal has a lower symmetry."}, "notes": ["The calculation keeps the crystal's symmetry, so it could miss a gap that needs orbitals or charges to order, or atoms to pair."], "structure": {"cell": {"a": 4.735, "c": 9.537}, "sites": [["Rh", "2a", 0, 0, 0], ["Sb", "4e", 0, 0, 0.3334], ["O", "4f", 0.3078, 0.3078, 0], ["O", "8j", 0.3068, 0.3068, 0.332]], "relaxed_in": "r²SCAN", "starting_structure": "a guess, made by putting other elements into another crystal's structure, and relaxing or resizing it with learned potentials"}, "values": {"band_gap_eV": 0.0, "band_gap_with_spin_orbit_eV": 0.0}, "ground_state": {"method": "r²SCAN", "program": "dft", "energy_above_hull_meV_per_atom": 85, "band_gap_eV": 0.0, "band_gap_with_spin_orbit_eV": 0.0, "magnetic_order": "none"}, "notes_on_the_results": {"notes": ["When HSE06 is made self-consistent with spin–orbit coupling, there is still no gap."]}, "run_times": {"this_property": ["HSE06 single point with band energies (18 atoms, 64 k-points, bands at 3 k-points): 25 s on 16 vCPUs (AMD EPYC).", "HSE06 single point (18 atoms, 64 k-points): 66 s on 16 vCPUs (Intel Xeon).", "r²SCAN+SOC single point with band energies (18 atoms, 128 k-points, with a search for the band edges over many further k-points): 14 s on 16 vCPUs (AMD EPYC).", "HSE06+SOC single point with band energies (18 atoms, 64 k-points, bands at 1 k-point): 89 s on 32 vCPUs (AMD EPYC).", "Together these used 75 vCPU-minutes."]}}